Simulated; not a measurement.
{"formula": "Sr4V2O4(Se2O5)(SeO3)4", "space_group": "Fdd2", "property": "the paramagnet's gap, local moments and mass enhancement, from its d electrons' repulsion", "method": {"name": "DFT+DMFT, starting from the crystal as relaxed in r²SCAN", "program": "w2dynamics 1.1.5; Quantum ESPRESSO 7.5; TRIQS 4.0.2", "settings": {"double_counting": "following", "bands": "pbesol", "kelvin": 600, "anion_u": true}, "run_in": "PBEsol+DMFT at 600 K", "by_quantity": ["band gap: PBEsol+DMFT at 600 K, paramagnetic"], "in_general": "Dynamical mean-field theory solves open d shells' density–density repulsion by quantum Monte Carlo, without magnetic order, spin–orbit coupling or correlations between atoms. It starts from DFT, with a fixed U lowering anions' p levels. U is from linear response (±0.5 eV), and J 70% of the atom's. Gaps are mostly within 1 eV of measurement (Fe₂O₃'s is nearly doubled), γ within about threefold. Some Mott insulators stay metallic. This calculation starts from PBEsol's bands. In our tests its gaps on r²SCAN's and PBEsol's bands differed by up to about 0.8 eV, either way. On r²SCAN's its γ was lower in 9 of 10 metals, typically by 15%, and so further below measurement in 8. On r²SCAN's bands over a third of the high-spin oxides of Mn, Fe and Co didn't settle, and so got no values. On PBEsol's, the fluoride MnF₂'s gap is 2 to 4 eV too narrow. Quantum ESPRESSO gives the bands and U. TRIQS gives the orbitals and lattice sums, and w2dynamics the Monte Carlo, which TRIQS repeats. Our own scripts run the loop, fit the self-energy, and derive gaps, masses and γ.", "caveats": ["A broad band may give none, though it holds many states. The gap is found from a self-energy that is continued from imaginary frequencies, so gaps that differ by under about 0.4 eV may differ only by noise.", "Hund's coupling, the double counting and the use of a U on anions were chosen here to suit measured gaps, masses and heat capacities, perhaps including this crystal's."]}, "structure": {"cell": {"a": 12.15, "b": 25.342, "c": 12.896}, "sites": [["Sr", "16b", 0.1076, 0.2142, 0], ["Sr", "16b", 0.1209, 0.3775, 0.9769], ["V", "16b", 0.1072, 0.1303, 0.2554], ["Se", "16b", 0.0992, 0.0617, 0.9579], ["Se", "16b", 0.1082, 0.4497, 0.7235], ["Se", "16b", 0.1233, 0.0235, 0.507], ["O", "8a", 0, 0, 0.44], ["O", "16b", 0.0156, 0.4236, 0.5312], ["O", "16b", 0.0339, 0.4056, 0.7978], ["O", "16b", 0.0388, 0.2131, 0.5551], ["O", "16b", 0.0474, 0.0524, 0.8367], ["O", "16b", 0.0585, 0.165, 0.1596], ["O", "16b", 0.0696, 0.0504, 0.6146], ["O", "16b", 0.0703, 0.1546, 0.3978], ["O", "16b", 0.0768, 0.2166, 0.802], ["O", "16b", 0.0808, 0.3279, 0.46], ["O", "16b", 0.0871, 0.3706, 0.1891]], "relaxed_in": "r²SCAN", "starting_structure": "a measured one from the Crystallography Open Database"}, "values": {"paramagnet's_state_by_DMFT_(insulator_semimetal_bad_metal_damped_metal_or_Fermi_liquid)": "insulator", "paramagnet's_gap_by_DMFT_in_eV": 2.9, "magnetic_ions'_share_of_the_states_at_the_poorer_edge_of_the_gap_by_DMFT_taken_as_0_if_there_is_no_gap_or_a_wide_band_sets_it_in_%": 0, "mass_enhancement_by_DMFT": null, "electronic_heat_capacity_coefficient_γ_by_DMFT_per_formula_unit_in_mJ/(mol_K²)": null, "paramagnet's_largest_lasting_local_moment_along_one_axis_by_DMFT_in_μB": 0.0, "largest_instantaneous_local_moment_along_one_axis_by_DMFT_in_μB": 1.48}, "notes_on_the_results": {"notes": ["DFT+DMFT of the paramagnet at 600 K, by w2dynamics and TRIQS on Quantum ESPRESSO's PBEsol bands without spin. A fixed U, from linear response in other compounds, acts on the p shells: 8 eV on O and 3 eV on Se. The d shells have U from linear response and J at 70% of the free atom's: 5.6 and 0.64 eV for V.", "The paramagnet is an insulator, with a gap of 2.9 eV, where the bands have a gap of 2.8 eV. In their nearest 0.5 eV, the main bodies of states are 2% V d on the filled side and 72% V d on the empty one.", "V's d shell holds 2.61 electrons with its share of the bonds (2.84 in the bands), and that number fluctuates by ±1.00. Electrons in each orbital, lowest level first (x lies along a, and z at right angles to a and b): mixed 0.44; mixed 0.52; dz² 0.53; mixed 0.55; mixed 0.57.", "V's moment is 1.48 μB at any instant, as a root mean square along one axis, and 0.04 μB of that lasts rather than being screened. Its d states peak at about −4.5, +1.6, +2.5 and +3.6 eV from the middle of the gap. Peaks that lie over 1 eV away are rough, and may merge. A broad band may give none, though it holds many states. The gap is found from a self-energy that is continued from imaginary frequencies, so gaps that differ by under about 0.4 eV may differ only by noise."]}, "run_times": {"this_calculation": ["Quantum ESPRESSO, DFPT@PBEsol linear-response Hubbard U with its ground state (66 atoms, 1 perturbed atom, coarse k- and q-meshes): 91 min on 16 vCPUs (AMD EPYC)."]}}